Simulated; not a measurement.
{"formula": "GeNbSe4", "space_group": "P2_1", "property": "refractive index and optical absorption", "method": {"name": "r²SCAN+rVV10 by independent particles, moved to HSE06's gap, without excitons, local fields, phonons or spin–orbit coupling", "program": "dft", "known_error": "In our tests on 54 crystals with direct gaps over 1.2 eV, it missed the refractive index measured below the gap by 3% on average, while Abbe numbers were about a quarter too high, and absorption near the edge was often only half the measured."}, "notes": ["Local fields would lower the index and the absorption most for light polarised perpendicular to its layers. In our tests on four layered semiconductors, that index less the one within the layers was 0.2 to 0.6 too high, so a large birefringence may be half the real one, and a small one many times too small or of the wrong sign.", "The onsets share the error of HSE06's gap. In our tests on 150 semiconductors to which it gave 1 to 4 eV, HSE06 missed the measured gap by 0.3 eV on average, and was up to about 1 eV too narrow in ionic ones."], "caution": "Some of these results are doubtful; see the notes after them.", "values": {"refractive_index_at_long_wavelengths": 3.26, "electronic_permittivity": 10.7, "refractive_index_at_589_nm": 3.46, "refractive_index_at_589_nm_by_polarisation": {"perpendicular to the ab plane": 2.99, "along b": 3.43, "along a": 3.96}, "birefringence_at_long_wavelengths": 0.369, "birefringence_at_589_nm": 0.973, "abbe_number": null, "onset_of_direct_absorption_at_1_per_μm_eV": 1.41, "onset_above_band_gap_eV": 0.13, "onset_of_direct_absorption_at_10_per_μm_eV": 1.69, "direct_absorption_at_589_nm_per_μm": 8.8, "efficiency_of_an_ideal_solar_cell_0.5_μm_thick_by_direct_absorption_percent": 29.5}, "structure": {"cell": {"a": 7.122, "b": 10.252, "c": 7.868, "beta": 103.15}, "sites": [["Ge", "2a", 0.1286, 0, 0.041], ["Ge", "2a", 0.3553, 0.4917, 0.9517], ["Nb", "2a", 0.0475, 0.1966, 0.8079], ["Nb", "2a", 0.393, 0.6954, 0.187], ["Se", "2a", 0.0505, 0.4627, 0.736], ["Se", "2a", 0.1065, 0.7734, 0.9352], ["Se", "2a", 0.2068, 0.5151, 0.3224], ["Se", "2a", 0.2466, 0.7108, 0.4709], ["Se", "2a", 0.2674, 0.2223, 0.5664], ["Se", "2a", 0.3022, 0.0242, 0.7057], ["Se", "2a", 0.3838, 0.2637, 0.039], ["Se", "2a", 0.4311, 0.9653, 0.2499]], "relaxed_in": "r²SCAN+rVV10", "starting_structure": "a calculated one from the Alexandria database"}, "ground_state": {"method": "r²SCAN+rVV10", "program": "dft", "energy_above_hull_meV_per_atom": 54, "magnetic_order": "none"}, "notes_on_the_results": {"notes": ["Every transition is moved up by 0.49 eV, which makes the least direct gap 1.35 eV, as in HSE06. The band gap in HSE06 is 1.28 eV, and without phonons nothing is absorbed between the two.", "The transition across r²SCAN+rVV10's least direct gap, at Γ, is weak: its Kane energy 2|p|²/m is 0.04 eV, as a mean over polarisations. The first transition at that point whose mean Kane energy is 1 eV or more lies 0.71 eV higher.", "Some polarisation reaches 1 per μm at 1.39 eV, and at 1.49 eV all of them do, a spread of 0.10 eV. The first polarisation lies along b and the last nearly perpendicular to the bc plane, 90° apart.", "Up to 8 eV, the mean ε₂, smoothed by 0.1 eV, has peaks of 4.5 at 1.8 eV, 11 at 4.5 eV and 12 at 6.2 eV.", "Light of 589 nm lies above the direct gap, so the index there is the real part of a complex one, which we haven't tested and which can change fast with the wavelength. The mean index rises by 0.8226 from 656 to 486 nm, for an Abbe number of 3.0, which doesn't count, since the crystal absorbs at or near those wavelengths.", "The mean indices, the absorption, its onsets and the efficiency are from n and k averaged over the three principal polarisations, whose permittivities are the eigenvalues of the complex tensor. The electronic permittivity is the mean of those eigenvalues in the static limit, and so needn't be the mean index squared. At 589 nm the three polarisations have indices of 2.99, 3.43 and 3.96, and coefficients 4πk/λ of 6.1, 13 and 7.3 per μm. The onsets that are given for single polarisations are for linear ones, which needn't be these. Where the polarisations differ much, a real film or powder can be far from their mean, depending on its grains' size and orientation.", "Sunlight (AM1.5G) offers 36.5 mA/cm² above the band gap of 1.28 eV, of which a film 500 nm thick on a mirror, with no reflection at its front, absorbs 32.8 by direct transitions. With only the radiative loss of a perfect absorber with that gap, a film's efficiency would be 29.5%.", "The remaining notes are on the crystal's structure and ground state.", "The crystal's relaxation began in space group Cmc2_1 with 12 atoms in the primitive cell, and didn't keep that symmetry.", "At its size, the gap in r²SCAN+rVV10 is typically 20 to 40% too narrow, by our tests, and can be under half the real one."]}, "run_times": {"this_property": ["HSE06 single point with band energies (24 atoms, 36 k-points, bands at 3 k-points): 9.3 min on 32 vCPUs (Intel Xeon).", "HSE06 single point (24 atoms, 36 k-points): 13 min on 32 vCPUs (Intel Xeon).", "r²SCAN+rVV10 single point with independent-particle optics (24 atoms, 60 k-points, 124 empty bands, k·p interpolation between the k-points): 35 min on 16 vCPUs (Intel Xeon).", "r²SCAN+rVV10 single point with independent-particle optics (24 atoms, 60 k-points, 1 k-point for the optics, 55 empty bands): 7.3 min on 4 vCPUs (Intel Xeon).", "Together these used 22 vCPU-hours."]}}